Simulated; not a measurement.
{"formula": "PbBi2Te4", "space_group": "R-3m", "property": "infrared spectrum", "method": {"name": "r²SCAN+rVV10, from the harmonic vibrations at Γ and the Born charges, with the response to a field in r²SCAN", "program": "dft", "known_error": "In our tests of r²SCAN on 200 measured infrared and Raman lines of 41 crystals, half of the frequencies were within 1.6% and nine in ten within 7%, soft ones worst, but no intensity was compared with a measurement."}, "notes": ["By symmetry, the optical modes are 3A1g + 3Eg, seen in Raman spectra alone; and 3A2u + 3Eu, seen in infrared spectra alone.", "Only a few kinds of bond are examined in naming a mode's motion, so it may also stretch others.", "The lines are at their harmonic, transverse frequencies. Stability away from Γ wasn't calculated. Intensities are areas, averaged over directions and for a mole of the formula as it's written. A relative one has the largest as 100, and is null where symmetry forbids the line. Brackets give the direction of the field that is absorbed. Only the main shares of the kinetic energy are given.", "The remaining notes are on the crystal's structure and ground state.", "The ground state's two gaps alone don't show whether spin–orbit coupling has inverted the bands.", "Without spin–orbit coupling, the gap in r²SCAN+rVV10 of a compound of Pb, Bi or Po can be far wider than the real one, as it is in PbTe and Bi₂Te₃.", "With spin–orbit coupling a gap in r²SCAN+rVV10 is usually too narrow, unless the bands are inverted, so it needn't be nearer the real one than the gap without."], "caution": "Some of these results are doubtful; see the notes after them.", "values": {"infrared_active_lines": 6, "strongest_line_cm-1": 59, "its_intensity_km_per_mol": 2903, "total_intensity_km_per_mol": 3668, "highest_polar_longitudinal_frequency_cm-1": 141, "lines": [{"frequency_cm-1": 29, "symmetry": "Eg", "relative_intensity": null, "raman_active": true, "kinetic_energy": "Bi 71%, Te 29%"}, {"frequency_cm-1": 46, "symmetry": "A1g", "relative_intensity": null, "raman_active": true, "kinetic_energy": "Bi 54%, Te 46%"}, {"frequency_cm-1": 48, "symmetry": "Eu (⊥ c)", "relative_intensity": 1, "raman_active": false, "kinetic_energy": "Pb 57%, Bi 27%, Te 16%"}, {"frequency_cm-1": 59, "symmetry": "Eu (⊥ c)", "relative_intensity": 100, "raman_active": false, "kinetic_energy": "Te 57%, Bi 23%, Pb 20%", "motion": "stretches Bi–Te"}, {"frequency_cm-1": 74, "symmetry": "A2u (∥ c)", "relative_intensity": 0, "raman_active": false, "kinetic_energy": "Pb 46%, Te 37%, Bi 16%"}, {"frequency_cm-1": 91, "symmetry": "Eg", "relative_intensity": null, "raman_active": true, "kinetic_energy": "Te 86%", "motion": "stretches Bi–Te"}, {"frequency_cm-1": 101, "symmetry": "A2u (∥ c)", "relative_intensity": 20, "raman_active": false, "kinetic_energy": "Te 62%, Pb 32%"}, {"frequency_cm-1": 105, "symmetry": "Eu (⊥ c)", "relative_intensity": 4, "raman_active": false, "kinetic_energy": "Te 82%"}, {"frequency_cm-1": 108, "symmetry": "Eg", "relative_intensity": null, "raman_active": true, "kinetic_energy": "Te 84%, Bi 16%", "motion": "stretches Bi–Te"}, {"frequency_cm-1": 115, "symmetry": "A1g", "relative_intensity": null, "raman_active": true, "kinetic_energy": "Te 100%"}, {"frequency_cm-1": 137, "symmetry": "A2u (∥ c)", "relative_intensity": 1, "raman_active": false, "kinetic_energy": "Te 56%, Bi 40%", "motion": "stretches Bi–Te"}, {"frequency_cm-1": 143, "symmetry": "A1g", "relative_intensity": null, "raman_active": true, "kinetic_energy": "Te 54%, Bi 46%", "motion": "stretches Bi–Te"}]}, "structure": {"cell": {"a": 4.445, "c": 42.489}, "sites": [["Pb", "3a", 0, 0, 0], ["Bi", "6c", 0, 0, 0.4267], ["Te", "6c", 0, 0, 0.1329], ["Te", "6c", 0, 0, 0.2876]], "relaxed_in": "r²SCAN+rVV10", "starting_structure": "a calculated one from the Materials Project"}, "ground_state": {"method": "r²SCAN+rVV10", "program": "dft", "energy_above_hull_meV_per_atom": 0, "magnetic_order": "none"}, "notes_on_the_results": {"notes": ["The Born charges, as means over directions and each element's atoms, are 5.40 for Pb, 6.23 for Bi and −4.47 for Te. A line's dipole needn't follow from the mean Born charges, since their principal values run from 3.49 to 7.60 for Bi and from −5.90 to −1.13 for Te.", "Spin–orbit coupling more than halves the gap in r²SCAN+rVV10, so these values, which leave it out, may be far off.", "The remaining notes are on the crystal's structure and ground state.", "Learned potentials relaxed some other structures of this formula and put them higher, and DFT didn't calculate them, so one may still be lower."]}, "run_times": {"this_property": ["r²SCAN+rVV10 finite-difference Γ-point phonons with their ground state (7 atoms, 169 k-points): 2.0 min on 4 vCPUs (Intel Xeon 6975P-C).", "r²SCAN DFPT permittivity and Born charges with their ground state (7 atoms, 169 k-points, 289-point k-mesh for the density and further k-points of its own for the field's response): 3.6 min on 4 vCPUs (Intel Xeon 6975P-C).", "Together these used 23 vCPU-minutes."]}}